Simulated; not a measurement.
{"formula": "CuAuO2", "space_group": "C2/m", "property": "relaxed structure and formation energy", "method": {"name": "r²SCAN", "program": "dft", "known_error": "On layered and molecular crystals in our tests, it missed measured formation enthalpies by 0.09 eV per atom on average, and without dispersion forces made volumes 4% too large. Its competing phases and elements may have used any of our builds. Put on one zero, their energies agreed within 0.13 meV per atom in nine of ten, but about one magnetic run in fifty ended in another state."}, "notes": ["A learned potential took the relaxation's first steps, and DFT finished it. No distortion of lower symmetry was looked for, except any that an order of spins or orbitals brings, so the crystal may be unstable against one.", "The values with spin–orbit coupling rest on a further run, with no atom moved and the spins started along c. All the others leave it out.", "The hull is built from a list of measured and predicted phases of these elements, in the same method. Most of those were relaxed by a learned potential and then loosely by DFT, which in a few left the potential's cell as it was.", "In our tests the cohesive energies of 22 transition metals missed by 0.4 eV per atom on average, and a compound carries its elements' errors in proportion.", "The states at the Fermi level are averaged over about 0.1 eV.", "The formation energy is relative to fcc Cu, fcc Au and O₂ molecules.", "The relaxed crystal is itself among the listed phases, one from the Materials Project.", "r²SCAN binds monovalent Cu in oxides too weakly against divalent Cu and the metal, by about 0.1 eV for each Cu atom in our test against measurement. So it makes Cu₂O unstable against CuO and Cu, though the real one is stable.", "Without a U, r²SCAN can turn an insulating oxide or halide with moments into a metal.", "r²SCAN can give a metal moments that are too large, or that the real one lacks, and can choose the wrong order."], "caution": "Some of these results are doubtful; see the notes after them.", "structure": {"cell": {"a": 6.045, "b": 2.787, "c": 6.08, "beta": 97.59}, "sites": [["Cu", "2a", 0, 0, 0], ["Au", "2d", 0, 0.5, 0.5], ["O", "4i", 0.4102, 0, 0.1716]], "relaxed_in": "r²SCAN", "before_relaxation": {"source": "a calculated one from the Materials Project", "space_group": "C2/m", "cell": {"a": 5.96, "b": 2.799, "c": 6.096, "beta": 98.09}, "sites": [["Cu", "2a", 0, 0, 0], ["Au", "2d", 0, 0.5, 0.5], ["O", "4i", 0.4092, 0, 0.1709]]}}, "values": {"formation_energy_eV_per_atom": -0.464, "energy_above_hull_meV_per_atom": 24, "cohesive_energy_eV_per_atom": 3.71, "band_gap_eV": 0.0, "states_at_fermi_level_per_eV_per_atom": 0.47, "unenhanced_sommerfeld_coefficient_mJ_per_K2_per_mol_of_atoms": 1.1, "density_g_per_cm3": 9.57, "volume_Å3_per_atom": 12.69, "magnetic_order": "ferromagnetic", "kind_of_order_is_decided_in_this_method": false, "net_moment_μB_per_formula_unit": 0.3, "formation_energy_with_spin_orbit_eV_per_atom": -0.471, "band_gap_with_spin_orbit_eV": 0.0, "states_at_fermi_level_with_spin_orbit_per_eV_per_atom": 0.46, "dimensions_of_bonding": 2, "is_polar": false, "nearest_neighbours_Å": {"Cu–O": 1.86, "Au–O": 2.0}, "neighbours": {"Cu": "6 O (4 at 1.86 and 2 at 2.56 Å) [CuO₄ square, angles 83 to 97°]", "Au": "2 O at 2.00 Å (180° apart) and 2 Au at 2.79 Å", "O": "3 Cu (2 at 1.86 and 1 at 2.56 Å) and 1 Au at 2.00 Å"}, "shortest_distances_of_other_pairs_Å": {"Cu–Cu": 2.79, "Cu–Au": 3.34}, "lowest_mixture_of_other_formulas": [{"formula": "CuO", "space_group": "C2/c", "share_of_atoms": 0.5, "formation_energy_eV_per_atom": -0.771, "structure_is_from": "the Materials Project"}, {"formula": "Au2O3", "space_group": "Fdd2", "share_of_atoms": 0.417, "formation_energy_eV_per_atom": -0.144, "structure_is_from": "the Materials Project"}, {"formula": "Au", "share_of_atoms": 0.083}], "energy_above_that_mixture_meV_per_atom": -19}, "notes_on_the_results": {"notes": ["Another state ties with parallel spins, which are shown by convention.", "Through its 6 O, Cu shares edges with 6 Cu. That count leaves out Au.", "The strongest bonds, judged by their lengths, form layers, and the shortest contact between those is Cu–O at 2.56 Å. The longer bonds between the layers would make it count as three-dimensional if all were about 0.1 Å shorter, so calling it layered says little about how firmly the layers hold.", "The crystal lies 24 meV per atom above another structure of this formula, one built by analogy with a form of AgCuO₂, in space group P6_3/mmc. That structure has a formation energy of −0.488 eV per atom and 11.7 Å³ per atom, and is listed with 8 atoms in its primitive cell. On its own mesh of k-points, that structure's gap is zero in r²SCAN (a full calculation may find another magnetic order, and a gap that differs by about 1 eV).", "The magnetic order is undecided, since the lowest states are too close to rank with confidence."]}, "run_times": {"relaxation_and_ground_state": ["r²SCAN single point, 10 runs: from 3 s (4 atoms, 180 k-points, spin-polarised) to 18 s (8 atoms, 288 k-points, spin-polarised, light settings) on 4 vCPUs, summing to 83 s.", "r²SCAN single point, 3 runs (spin-polarised, light settings): from 5 s to 17 s (both of those: 8 atoms, 288 k-points) on 16 vCPUs, summing to 38 s.", "r²SCAN relaxation (4 atoms, 800 k-points, spin-polarised, 8 steps): 20 s on 4 vCPUs (Intel Xeon 6975P-C).", "r²SCAN relaxation, 2 runs (4 atoms, spin-polarised): 27 s (4,608 k-points, 6 steps) and 29 s (4,356 k-points, 5 steps) on 16 vCPUs.", "r²SCAN relaxation (8 atoms, 2,304 k-points, spin-polarised, 6 steps): 6 s on one H100 GPU.", "r²SCAN single point (16 atoms, 144 k-points, spin-polarised, light settings): 10 s on 16 vCPUs (AMD EPYC).", "r²SCAN single point with band energies (4 atoms, 4,608 k-points, bands at 1,083 k-points, spin-polarised): 4 s on one H100 GPU.", "r²SCAN single point with density of states (4 atoms, 3,000 k-points, spin-polarised): 49 s on 4 vCPUs (Intel Xeon 6975P-C).", "r²SCAN+SOC single point with density of states (4 atoms, 3,000 k-points): 2.7 min on 16 vCPUs (AMD EPYC).", "Together these used 82 vCPU-minutes and 10 s of an H100."]}}